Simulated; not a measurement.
{"series": "Gases in densified amorphous SiO₂", "what_changes": "the gas", "about": "These values are gathered from the members' own records, and the series may have further members that aren't given here. A pair of members is compared in the methods that have both. The methods disagree on it if two put it in opposite orders, each by more than any stated margin, and it's otherwise too close to tell if one is within that margin. Signs are counted likewise. A percentage is null where the mean size is within the margin. Agreement between methods doesn't show that they're right.", "quantities": [{"quantity": "the energy of solution at the lowest site, above the free gas, in eV", "methods_and_checks": ["Plane-wave PAW DFT in VASP 6.6.1, at Γ, as medians over up to five periodic amorphous cells of about 100 to 150 atoms, each with one whole, neutral molecule or atom of the gas. The cells were quenched by a learned potential, or built by bond switching with an assumed chemistry, and then relaxed by DFT. A learned potential proposed the sites and paths, with N₂ standing in for O₂ and NO, and r²SCAN+rVV10 converged those that decide. The other methods are single points at its structures, and r²SCAN alone lacks long-range dispersion. There is no zero-point or thermal term. Only the whole gas is followed. One that reacts with a film may be held more tightly, or pass through in another form, which these values leave out. r²SCAN+rVV10's medians, with zero-point energy, were compared with measurements by marks that were set beforehand. For He, Ne, H₂, O₂, Ar and N₂ in plain, melt-quenched amorphous SiO₂ they're 0.07 eV from silica glass's heats of solution on average, and five bind too strongly. That passes the mark of 0.1 eV, but is 64% of their mean size, so it shows little more than that they're small. SiO₂ of ordinary density that was built by bond switching does the same. No other member was checked."], "members": [{"member": "He", "note": "In 5 of 5 cells, r²SCAN+rVV10 gives 0.00, -0.05, -0.03, -0.05 and -0.03.", "r²SCAN+rVV10": -0.03, "rev-vdW-DF2": -0.04, "PBE0-D3(BJ)": -0.03, "r²SCAN": 0.02}, {"member": "Ne", "note": "In 5 of 5 cells, r²SCAN+rVV10 gives -0.08, -0.18, -0.14, -0.17 and -0.14.", "r²SCAN+rVV10": -0.14, "rev-vdW-DF2": -0.07, "PBE0-D3(BJ)": -0.03, "r²SCAN": -0.03}, {"member": "Ar", "note": "In 5 of 5 cells, r²SCAN+rVV10 gives 0.26, -0.26, 0.03, -0.15 and 0.03.", "r²SCAN+rVV10": 0.03, "rev-vdW-DF2": 0.12, "PBE0-D3(BJ)": 0.13, "r²SCAN": 0.29}, {"member": "Kr", "note": "In 5 of 5 cells, r²SCAN+rVV10 gives 0.55, -0.22, 0.25, -0.05 and 0.23.", "r²SCAN+rVV10": 0.23, "rev-vdW-DF2": 0.35, "PBE0-D3(BJ)": 0.29, "r²SCAN": 0.56}, {"member": "Xe", "rev-vdW-DF2": 0.88, "PBE0-D3(BJ)": 0.67}, {"member": "H₂", "note": "In 5 of 5 cells, r²SCAN+rVV10 gives -0.07, -0.15, -0.10, -0.14 and -0.10.", "r²SCAN+rVV10": -0.1, "rev-vdW-DF2": -0.08, "PBE0-D3(BJ)": -0.11, "r²SCAN": 0.01}, {"member": "HF", "note": "In 5 of 5 cells, r²SCAN+rVV10 gives -0.49, -0.53, -0.48, -0.46 and -0.53.", "r²SCAN+rVV10": -0.49, "rev-vdW-DF2": -0.35, "PBE0-D3(BJ)": -0.32, "r²SCAN": -0.31}, {"member": "H₂O", "note": "In 5 of 5 cells, r²SCAN+rVV10 gives -0.41, -0.61, -0.46, -0.60 and -0.69.", "r²SCAN+rVV10": -0.6, "rev-vdW-DF2": -0.49, "PBE0-D3(BJ)": -0.49, "r²SCAN": -0.37}, {"member": "NH₃", "note": "In 5 of 5 cells, r²SCAN+rVV10 gives -0.63, -0.61, -0.62, -0.61 and -0.79.", "r²SCAN+rVV10": -0.62, "rev-vdW-DF2": -0.5, "PBE0-D3(BJ)": -0.61, "r²SCAN": -0.35}, {"member": "CH₄", "note": "In 5 of 5 cells, r²SCAN+rVV10 gives 0.40, -0.22, 0.11, -0.15 and 0.03.", "r²SCAN+rVV10": 0.03, "rev-vdW-DF2": 0.21, "PBE0-D3(BJ)": 0.07, "r²SCAN": 0.36}, {"member": "CO", "note": "In 5 of 5 cells, r²SCAN+rVV10 gives 0.22, -0.35, -0.03, -0.21 and -0.10.", "r²SCAN+rVV10": -0.1, "rev-vdW-DF2": 0.0, "PBE0-D3(BJ)": -0.04, "r²SCAN": 0.19}, {"member": "N₂", "note": "In 5 of 5 cells, r²SCAN+rVV10 gives 0.27, -0.30, 0.03, -0.15 and -0.02.", "r²SCAN+rVV10": -0.02, "rev-vdW-DF2": 0.06, "PBE0-D3(BJ)": 0.06, "r²SCAN": 0.27}, {"member": "NO", "note": "In 5 of 5 cells, r²SCAN+rVV10 gives 0.02, -0.37, -0.19, -0.31 and -0.19.", "r²SCAN+rVV10": -0.19, "rev-vdW-DF2": -0.09, "PBE0-D3(BJ)": -0.02, "r²SCAN": 0.1}, {"member": "O₂", "note": "In 5 of 5 cells, r²SCAN+rVV10 gives 0.06, -0.32, -0.12, -0.25 and -0.14.", "r²SCAN+rVV10": -0.14, "rev-vdW-DF2": -0.03, "PBE0-D3(BJ)": 0.03, "r²SCAN": 0.13}, {"member": "HCl", "note": "In 5 of 5 cells, r²SCAN+rVV10 gives 0.24, -0.44, 0.00, -0.28 and -0.08. Doubts: the gas sometimes reacted with the film in the learned potential.", "r²SCAN+rVV10": -0.08, "rev-vdW-DF2": 0.08, "PBE0-D3(BJ)": -0.03, "r²SCAN": 0.24}, {"member": "CO₂", "note": "In 5 of 5 cells, r²SCAN+rVV10 gives 0.20, -0.32, -0.11, -0.30 and -0.24.", "r²SCAN+rVV10": -0.24, "rev-vdW-DF2": -0.04, "PBE0-D3(BJ)": -0.08, "r²SCAN": 0.17}, {"member": "Cl₂", "note": "In 5 of 5 cells, r²SCAN+rVV10 gives 0.86, -0.11, 0.22, -0.20 and 0.30. Doubts: the gas sometimes reacted with the film in the learned potential.", "r²SCAN+rVV10": 0.22, "rev-vdW-DF2": 0.42, "PBE0-D3(BJ)": 0.31, "r²SCAN": 0.74}]}, {"quantity": "the barrier to permeation, which is the highest energy on the lowest endless path minus the free gas's, in eV", "methods_and_checks": ["Plane-wave PAW DFT in VASP 6.6.1, at Γ, as medians over up to five periodic amorphous cells of about 100 to 150 atoms, each with one whole, neutral molecule or atom of the gas. The cells were quenched by a learned potential, or built by bond switching with an assumed chemistry, and then relaxed by DFT. A learned potential proposed the sites and paths, with N₂ standing in for O₂ and NO, and r²SCAN+rVV10 converged those that decide. The other methods are single points at its structures, and r²SCAN alone lacks long-range dispersion. There is no zero-point or thermal term. Only the whole gas is followed. One that reacts with a film may be held more tightly, or pass through in another form, which these values leave out. r²SCAN+rVV10's medians, with zero-point energy, were compared with measurements by marks that were set beforehand. Plain, melt-quenched amorphous SiO₂ passes, against silica glass. For He, Ne, H₂, O₂, Ar and N₂ the barriers to diffusion are off by 0.11 eV (14%) on average, and the permeabilities, at 200 to 1,000 °C, by a factor of 5. With Kr too, the permeabilities' activation energies are off by 0.16 eV (19%). Ar's barriers are too high, and O₂'s and N₂'s too low. SiO₂ of ordinary density that was built by bond switching is too open: its permeabilities are about 30 times too high, and their activation energies just miss their mark of 25%. A looser set of four barriers to diffusion, whose real films may differ from these cells, is off by 44%, and misses its mark of 35%. He's in amorphous ZrSiO₄ is within 1%, and water's is too low by under 10% in SiO₂ and by about a quarter in porous SiCOH, but H₂'s in hydrogenated carbon is six times too high. Against membranes that probably have pores or defects, with no mark, the activation energies of He and H₂ in SiC:H are six to eight times too high, and in the most methylated SiCOH, He's is about 20% too high and CO₂'s a third of the measured one. So a deposited film may pass a gas far more easily than these cells do. No other member was checked."], "members": [{"member": "He", "note": "In 5 of 5 cells, r²SCAN+rVV10 gives 0.69, 0.31, 0.49, 0.51 and 0.47.", "r²SCAN+rVV10": 0.49, "PBE0-D3(BJ)": 0.49, "r²SCAN": 0.54}, {"member": "Ne", "rev-vdW-DF2": 1.04, "r²SCAN": 0.95}, {"member": "Ar", "note": "In 5 of 5 cells, r²SCAN+rVV10 gives 3.03, 1.56, 2.20, 2.02 and 2.33.", "r²SCAN+rVV10": 2.2, "rev-vdW-DF2": 2.29, "PBE0-D3(BJ)": 2.29, "r²SCAN": 2.48}, {"member": "Kr", "note": "In 5 of 5 cells, r²SCAN+rVV10 gives 3.94, 2.15, 3.07, 2.79 and 3.08.", "r²SCAN+rVV10": 3.07, "rev-vdW-DF2": 3.02, "PBE0-D3(BJ)": 3.1, "r²SCAN": 3.42}, {"member": "Xe", "note": "In 5 of 5 cells, r²SCAN+rVV10 gives 5.51, 3.15, 4.49, 4.09 and 4.57.", "r²SCAN+rVV10": 4.49, "rev-vdW-DF2": 4.39, "PBE0-D3(BJ)": 4.43, "r²SCAN": 4.95}, {"member": "H₂", "rev-vdW-DF2": 0.78, "r²SCAN": 0.8}, {"member": "HF", "note": "Doubts: a lower path may have been missed.", "rev-vdW-DF2": 0.74, "r²SCAN": 0.72}, {"member": "H₂O", "note": "Doubts: a lower path may have been missed.", "rev-vdW-DF2": 0.87}, {"member": "NH₃", "note": "In 5 of 5 cells, r²SCAN+rVV10 gives 1.73, 0.79, 0.93, 0.68 and 0.93. Doubts: a lower path may have been missed; a cell's value may be too low.", "rev-vdW-DF2": 1.04, "PBE0-D3(BJ)": 0.95, "r²SCAN": 1.21}, {"member": "CH₄", "note": "In 5 of 5 cells, r²SCAN+rVV10 gives 3.42, 2.02, 2.59, 2.49 and 2.89.", "r²SCAN+rVV10": 2.59, "rev-vdW-DF2": 2.75, "PBE0-D3(BJ)": 2.6, "r²SCAN": 2.93}, {"member": "CO", "r²SCAN+rVV10": 1.84, "rev-vdW-DF2": 1.98, "PBE0-D3(BJ)": 1.94, "r²SCAN": 2.16}, {"member": "N₂", "r²SCAN+rVV10": 2.02, "rev-vdW-DF2": 2.09, "PBE0-D3(BJ)": 2.14, "r²SCAN": 2.34}, {"member": "NO", "note": "In 5 of 5 cells, r²SCAN+rVV10 gives 1.96, 0.90, 1.48, 1.32 and 1.54. Doubts: a lower path may have been missed.", "r²SCAN+rVV10": 1.48, "rev-vdW-DF2": 1.64, "PBE0-D3(BJ)": 1.72, "r²SCAN": 1.79}, {"member": "O₂", "note": "Doubts: a lower path may have been missed.", "r²SCAN+rVV10": 1.5, "rev-vdW-DF2": 1.64, "PBE0-D3(BJ)": 1.76, "r²SCAN": 1.8}, {"member": "HCl", "note": "In 5 of 5 cells, r²SCAN+rVV10 gives 3.11, 1.66, 2.24, 1.98 and 2.51. Doubts: the gas sometimes reacted with the film in the learned potential.", "r²SCAN+rVV10": 2.24, "rev-vdW-DF2": 2.31, "PBE0-D3(BJ)": 2.23, "r²SCAN": 2.56}, {"member": "CO₂", "note": "Doubts: a lower path may have been missed.", "r²SCAN+rVV10": 2.02, "rev-vdW-DF2": 2.24, "PBE0-D3(BJ)": 2.21, "r²SCAN": 2.43}, {"member": "Cl₂", "note": "In 5 of 5 cells, r²SCAN+rVV10 gives 3.80, 2.55, 3.25, 2.79 and 3.58. Doubts: the gas sometimes reacted with the film in the learned potential; a lower path may have been missed.", "r²SCAN+rVV10": 3.25, "rev-vdW-DF2": 3.35, "PBE0-D3(BJ)": 3.3, "r²SCAN": 3.79}]}, {"quantity": "the barrier to diffusion, which is the highest energy on the lowest endless path minus the lowest site's, in eV", "methods_and_checks": ["Plane-wave PAW DFT in VASP 6.6.1, at Γ, as medians over up to five periodic amorphous cells of about 100 to 150 atoms, each with one whole, neutral molecule or atom of the gas. The cells were quenched by a learned potential, or built by bond switching with an assumed chemistry, and then relaxed by DFT. A learned potential proposed the sites and paths, with N₂ standing in for O₂ and NO, and r²SCAN+rVV10 converged those that decide. The other methods are single points at its structures, and r²SCAN alone lacks long-range dispersion. There is no zero-point or thermal term. Only the whole gas is followed. One that reacts with a film may be held more tightly, or pass through in another form, which these values leave out. r²SCAN+rVV10's medians, with zero-point energy, were compared with measurements by marks that were set beforehand. Plain, melt-quenched amorphous SiO₂ passes, against silica glass. For He, Ne, H₂, O₂, Ar and N₂ the barriers to diffusion are off by 0.11 eV (14%) on average, and the permeabilities, at 200 to 1,000 °C, by a factor of 5. With Kr too, the permeabilities' activation energies are off by 0.16 eV (19%). Ar's barriers are too high, and O₂'s and N₂'s too low. SiO₂ of ordinary density that was built by bond switching is too open: its permeabilities are about 30 times too high, and their activation energies just miss their mark of 25%. A looser set of four barriers to diffusion, whose real films may differ from these cells, is off by 44%, and misses its mark of 35%. He's in amorphous ZrSiO₄ is within 1%, and water's is too low by under 10% in SiO₂ and by about a quarter in porous SiCOH, but H₂'s in hydrogenated carbon is six times too high. Against membranes that probably have pores or defects, with no mark, the activation energies of He and H₂ in SiC:H are six to eight times too high, and in the most methylated SiCOH, He's is about 20% too high and CO₂'s a third of the measured one. So a deposited film may pass a gas far more easily than these cells do. No other member was checked."], "members": [{"member": "He", "note": "In 5 of 5 cells, r²SCAN+rVV10 gives 0.69, 0.36, 0.52, 0.55 and 0.50.", "rev-vdW-DF2": 0.57}, {"member": "Ne", "rev-vdW-DF2": 1.08, "PBE0-D3(BJ)": 1.06, "r²SCAN": 1.0}, {"member": "Ar", "note": "In 5 of 5 cells, r²SCAN+rVV10 gives 2.77, 1.81, 2.17, 2.17 and 2.30.", "r²SCAN+rVV10": 2.17, "rev-vdW-DF2": 2.31, "PBE0-D3(BJ)": 2.16, "r²SCAN": 2.19}, {"member": "Kr", "note": "In 5 of 5 cells, r²SCAN+rVV10 gives 3.39, 2.37, 2.82, 2.84 and 2.86.", "r²SCAN+rVV10": 2.84, "rev-vdW-DF2": 2.77, "PBE0-D3(BJ)": 2.8, "r²SCAN": 2.86}, {"member": "Xe", "note": "In 5 of 5 cells, r²SCAN+rVV10 gives 4.36, 3.17, 3.71, 3.94 and 3.88.", "r²SCAN+rVV10": 3.88, "rev-vdW-DF2": 3.58, "PBE0-D3(BJ)": 3.84, "r²SCAN": 3.91}, {"member": "H₂", "rev-vdW-DF2": 0.85}, {"member": "HF", "note": "Doubts: a lower path may have been missed.", "rev-vdW-DF2": 1.09}, {"member": "H₂O", "note": "Doubts: a lower path may have been missed.", "rev-vdW-DF2": 1.36, "PBE0-D3(BJ)": 1.16}, {"member": "NH₃", "note": "Doubts: a lower path may have been missed; a cell's value may be too low.", "r²SCAN+rVV10": 1.54, "rev-vdW-DF2": 1.55, "PBE0-D3(BJ)": 1.55, "r²SCAN": 1.56}, {"member": "CH₄", "note": "In 5 of 5 cells, r²SCAN+rVV10 gives 3.02, 2.24, 2.47, 2.64 and 2.86.", "r²SCAN+rVV10": 2.64, "rev-vdW-DF2": 2.68, "PBE0-D3(BJ)": 2.58, "r²SCAN": 2.66}, {"member": "CO", "note": "In 5 of 5 cells, r²SCAN+rVV10 gives 2.10, 1.48, 1.93, 1.83 and 1.94.", "r²SCAN+rVV10": 1.93, "rev-vdW-DF2": 2.0, "PBE0-D3(BJ)": 1.97, "r²SCAN": 1.96}, {"member": "N₂", "note": "In 5 of 5 cells, r²SCAN+rVV10 gives 2.22, 1.57, 1.99, 1.90 and 2.05.", "r²SCAN+rVV10": 1.99, "rev-vdW-DF2": 2.08, "PBE0-D3(BJ)": 2.03, "r²SCAN": 2.01}, {"member": "NO", "note": "Doubts: a lower path may have been missed.", "r²SCAN+rVV10": 1.68, "rev-vdW-DF2": 1.71, "PBE0-D3(BJ)": 1.74, "r²SCAN": 1.7}, {"member": "O₂", "note": "Doubts: a lower path may have been missed.", "r²SCAN+rVV10": 1.62, "rev-vdW-DF2": 1.74, "PBE0-D3(BJ)": 1.7, "r²SCAN": 1.65}, {"member": "HCl", "note": "In 5 of 5 cells, r²SCAN+rVV10 gives 2.87, 2.10, 2.24, 2.25 and 2.59. Doubts: the gas sometimes reacted with the film in the learned potential.", "r²SCAN+rVV10": 2.25, "rev-vdW-DF2": 2.34, "PBE0-D3(BJ)": 2.21, "r²SCAN": 2.27}, {"member": "CO₂", "note": "In 5 of 5 cells, r²SCAN+rVV10 gives 2.27, 1.60, 2.13, 2.06 and 2.47. Doubts: a lower path may have been missed.", "r²SCAN+rVV10": 2.13, "rev-vdW-DF2": 2.24, "PBE0-D3(BJ)": 2.15, "r²SCAN": 2.15}, {"member": "Cl₂", "note": "In 5 of 5 cells, r²SCAN+rVV10 gives 2.94, 2.66, 3.02, 2.99 and 3.28. Doubts: the gas sometimes reacted with the film in the learned potential; a lower path may have been missed.", "r²SCAN+rVV10": 2.99, "rev-vdW-DF2": 2.88, "PBE0-D3(BJ)": 2.98, "r²SCAN": 3.02}]}]}